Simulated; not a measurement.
{"formula": "KMoO(P2O7)", "space_group": "P2_1/c", "property": "magnetic ground state among collinear orders", "method": {"name": "r²SCAN+U (U = 2.7 eV on Mo)", "program": "dft", "known_error": "On oxides and halides with a U in our tests, it told rightly whether a magnet has a net moment or is an antiferromagnet in 158 of 184, missed measured ordered moments by 0.3 μB on average, and gave an order to 10 of 11 that really have none. Its competing phases and elements may have used any of our builds. Put on one zero, their energies agreed within 0.13 meV per atom in nine of ten, but about one magnetic run in fifty ended in another state."}, "notes": ["The moments are spins alone, and a site's is that within a sphere whose radius is about 0.4 of its atom's shortest bond. That holds only a third to three quarters of a 4d or 5d ion's spin.", "A label such as O8 counts that element's sites, in the structure's order.", "The gap in r²SCAN+U may be too narrow, but a U on Mo or W can also open a gap in a crystal that is really a metal.", "A U can give moments to a compound with one d electron that really has none, as it does the metal SrVO₃, and VO₂, whose ions really pair."], "caution": "Some of these results are doubtful; see the notes after them.", "values": {"magnetic_order": "antiferromagnetic", "kind_of_order_is_decided_in_this_method": true, "net_moment_μB_per_formula_unit": 0.0, "site_moments_μB": {"Mo": [0.43, -0.43], "O8": [0.09, -0.09]}, "list_of_orders": [{"order": "the ground state's order (spins opposed in all of the Mo–Mo pairs at 5.09 Å, all at 5.39 Å, none at 5.42 Å and none at 6.19 Å)", "energy_meV_per_magnetic_atom": -0.9}, {"order": "spins opposed in all of the Mo–Mo pairs at 5.09 Å, all at 5.39 Å, none at 5.42 Å and half at 6.19 Å", "energy_meV_per_magnetic_atom": -0.9}, {"order": "spins opposed in all of the Mo–Mo pairs at 5.09 Å, none at 5.39 Å, all at 5.42 Å and none at 6.19 Å", "energy_meV_per_magnetic_atom": -0.9}, {"order": "spins opposed in all of the Mo–Mo pairs at 5.09 Å, all at 5.39 Å, none at 5.42 Å and all at 6.19 Å", "energy_meV_per_magnetic_atom": -0.9}, {"order": "parallel spins", "energy_meV_per_magnetic_atom": 0}]}, "structure": {"cell": {"a": 5.087, "b": 11.756, "c": 12.546, "beta": 112.85}, "sites": [["K", "4e", 0.1743, 0.1325, 0.449], ["Mo", "4e", 0.4064, 0.1191, 0.1669], ["P", "4e", 0.1118, 0.0638, 0.865], ["P", "4e", 0.1168, 0.6936, 0.8516], ["O", "4e", 0.0418, 0.2116, 0.1147], ["O", "4e", 0.0693, 0.1749, 0.7854], ["O", "4e", 0.1451, 0.5868, 0.9179], ["O", "4e", 0.1864, 0.5289, 0.6457], ["O", "4e", 0.2417, 0.5283, 0.3155], ["O", "4e", 0.2989, 0.1052, 0.9833], ["O", "4e", 0.407, 0.7369, 0.8571], ["O", "4e", 0.4904, 0.133, 0.3094]], "relaxed_in": "r²SCAN+U (U = 2.7 eV on Mo)", "starting_structure": "a measured one from the Crystallography Open Database"}, "ground_state": {"method": "r²SCAN+U", "program": "dft", "energy_above_hull_meV_per_atom": 0}, "notes_on_the_results": {"notes": ["By their coarse meshes of k-points, the list's energies can be several meV off.", "The lowest orders that were compared lie within 1 meV per magnetic atom of each other, so in this method the crystal would order only below about 10 K, if at all, unless other pairs of spins couple more strongly.", "Spins are opposed in all of the Mo–Mo pairs at 5.09 Å and in all at 5.39 Å.", "This is the lowest state found from 14 collinear starts. The list's distances and energies, per Mo, are from rougher runs with fewer k-points, on the structure relaxed from parallel spins. With the full k-points, and relaxed only where that promised a gain, this state lies 0.9 meV per Mo below parallel spins. Relaxing this order promised next to no gain, so its structure is the one to which the parallel start relaxed. The list leaves out further states, from −0.9 up.", "The electrons with a U may settle in several states, and this is the lowest that a search found in this cell."]}}